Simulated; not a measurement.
{"formula": "Zr4AgIn", "space_group": "Cmmm", "property": "Bader charges", "method": {"name": "r²SCAN, with Bader's analysis of the density", "program": "our DFT code", "known_error": "In our tests on over 100 crystals, our DFT code's and VASP's mean charges of an element differed by 0.01 e in the median, and by about 0.3 e at most, in perchlorates, where our DFT code's match a calculation with all the electrons."}, "notes": ["Sites are numbered by element in the order of the structure's list, and are given only where an element's atoms differ by 0.05 e or more.", "A Bader charge is not an oxidation state: in a salt it's usually smaller, and in an alloy it also counts how the atoms share the space.", "Our own script averages the atoms' charges, and gives any maximum of the density on a bond between two like atoms of a non-metal or metalloid to those atoms.", "Electrons between the atoms, as in an electride, count as an atom's unless the density has a maximum there."], "structure": {"cell": {"a": 4.375, "b": 13.695, "c": 4.367}, "sites": [["Zr", "4i", 0, 0.3335, 0], ["Zr", "4j", 0, 0.1651, 0.5], ["Ag", "2a", 0, 0, 0], ["In", "2c", 0.5, 0, 0.5]], "relaxed_in": "r²SCAN", "starting_structure": "a calculated one from the Alexandria database"}, "values": {"mean_charges_e": {"Zr": 0.47, "Ag": -1.08, "In": -0.8}, "charges_of_unlike_sites_e": {"Zr1": 0.42, "Zr2": 0.52}, "mean_basin_volumes_Å3": {"Zr": 20.2, "Ag": 24.3, "In": 25.7}}, "ground_state": {"method": "r²SCAN", "program": "our DFT code", "energy_above_hull_meV_per_atom": 68, "magnetic_order": "none"}, "run_times": {"this_property": ["Our DFT code, r²SCAN single point with Bader charges (6 atoms, 672 k-points): 40 s on 4 vCPUs (AMD EPYC)."]}}